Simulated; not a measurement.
{"formula": "La2O2Se", "space_group": "P-3m1", "property": "point defect", "of": {"defect": "interstitial H"}, "method": {"name": "DD-RSH-CAM supercell at one k-point, with the atoms held where r²SCAN left them after a search in PBEsol, and corrected for its size", "program": "VASP 6.6.1, with our DFT code for the band gap and the permittivities, and pydefect 0.10.1 for the correction", "known_error": "Hydrogen's levels were 0.13 eV from measured ones on average in eight semiconductors, though in wide gaps it came out deep where a shallow state is also seen."}, "notes": ["Charges from +1 to −1 were calculated, in a supercell of 50 atoms whose images lie 10.1 Å apart. There, at one mean-value k-point, away from Γ, VASP relaxed eleven defect structures with PBEsol, and then, with r²SCAN, the best at each charge that the defect held. A relaxation stops, often at its first step in the second functional, once it is predicted to gain under 4 meV more in the first or 8 meV in the second, and that gain is counted. One that runs out of steps may have up to 50 meV left. The size correction (after Kumagai and Oba) uses a static permittivity of 15.7 to 16.2 by axis.", "VASP then ran DD-RSH-CAM on four of the defect's structures and on the perfect cell, with the atoms held. Those are the states that were stable in r²SCAN or might become so, and the hybrid hasn't tested any other charge. The valence-band top is the perfect cell's highest level, moved by r²SCAN's step from its k-point to the true top, and the gap of 3.9 eV is DD-RSH-CAM's by our DFT code. DD-RSH-CAM's share of exact exchange falls from 100% at short range to 19% at long range, which is the inverse of the crystal's electronic permittivity, and is half way between at 0.4 Å.", "Only its likeliest places were calculated, so a lower one may have been missed. Only the nearest neighbours are listed, so longer bonds may be left out.", "In our tests on nine oxides of Zn, Cd or main-group metals, DD-RSH-CAM's gap was always wider than the measured one, by 0.7 eV on average. So this gap may be too wide, and levels may lie nearer one edge or both than is given.", "The remaining notes are on the crystal's structure and ground state.", "The gap in r²SCAN is typically 20 to 30% too narrow, by our tests."], "caution": "Some of these results are doubtful; see the notes after them.", "values": {"host_band_gap_eV": 3.93, "stable_charges": [1, -1], "transition_levels": [{"charges": "+1/-1", "above_valence_band_eV": 2.2, "below_conduction_band_eV": 1.73}]}, "structure": {"cell": {"a": 4.093, "c": 7.172}, "sites": [["La", "2d", "1/3", "2/3", 0.2885], ["O", "2d", "1/3", "2/3", 0.6236], ["Se", "1a", 0, 0, 0]], "relaxed_in": "r²SCAN", "starting_structure": "a measured one from the Crystallography Open Database"}, "ground_state": {"method": "r²SCAN", "program": "our DFT code", "energy_above_hull_meV_per_atom": 0, "magnetic_order": "none"}, "notes_on_the_results": {"notes": ["As the Fermi level rises through the gap, the defect's charge goes from +1 to −1. (+1/−1) lies 2.20 eV above the valence-band top and 1.73 eV below the conduction-band bottom. It takes more than one electron at once (negative U), and there the charge 0 lies 1.11 eV higher.", "Counting from the valence-band top, the study from r²SCAN's energies, in HSE06's gap of 3.4 eV, has (+1/−1) at 1.63 eV. That puts (+1/−1) 1.75 eV below HSE06's conduction-band bottom.", "At a charge of +1, it has 1 O at 1.00 Å. At a charge of −1, it has 6 O at 2.58 to 2.70 Å, 6 La at 2.60 to 2.86 Å and 1 Se at 3.39 Å.", "Much of the conduction-band bottom lies on La, whose 4f levels r²SCAN misplaces, so the defect's levels are less sure than usual."]}, "run_times": {"this_property": ["Our DFT code, r²SCAN DFPT permittivity and Born charges with their ground state (5 atoms, 196 k-points, further k-points of its own for the field's response): 9 s on 4 vCPUs (Intel Xeon 6975P-C).", "Our DFT code, RPA@r²SCAN dielectric matrix at one q-point with its ground state (5 atoms, 9 k-points, 934 empty bands, 150 eV screening cutoff): 7 s on 16 vCPUs (AMD EPYC).", "Our DFT code, DD-RSH-CAM single point (5 atoms, 144 k-points): 15 s on 16 vCPUs (AMD EPYC).", "Our DFT code, r²SCAN single point (5 atoms, 144 k-points): 4 s on 4 vCPUs (Intel Xeon 6975P-C).", "Our DFT code, HSE06 single point (5 atoms, 144 k-points): 18 s on 16 vCPUs (AMD EPYC).", "Our DFT code, r²SCAN single point with band energies (5 atoms, 196 k-points, bands at 4 k-points): 6 s on 4 vCPUs (Intel Xeon Platinum 8375C).", "Our DFT code, r²SCAN DFPT Γ-point phonons, permittivity and Born charges with their ground state (5 atoms, 196 k-points, further k-points of its own for the field's response): 12 s on 16 vCPUs (AMD EPYC).", "pydefect, finite-size charge corrections, 20 runs: 2 to 4 s each on 4 vCPUs, summing to 51 s.", "Its runs, timed or not, include those on the perfect crystal, and the semilocal search for the defect's structures."]}}